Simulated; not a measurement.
{"formula": "BiMoO4Cl", "space_group": "C2/m", "property": "electric field gradients and quadrupole couplings", "method": {"name": "r²SCAN", "program": "dft", "known_error": "In our tests on 74 crystals, 83 quadrupole couplings of various elements lay typically 10% from the measured ones, and within 25% four times in five, though small ones can be far off."}, "notes": ["The gradients are for atoms at rest. Vzz is the tensor's principal value of largest size. A coupling is the size of eQVzz/h, for the isotope's tabulated quadrupole moment Q (Stone, IAEA, INDC(NDS)-0833, 2021, and for Bi arXiv:2503.19488). A site's number counts its element's sites in the structure's order. The gradients are calculated with harder PAW data than usual, which can change the gradients at elements other than Bi by about a tenth.", "Spin–orbit coupling is left out, which can move the gradients at and beside Bi. In our tests it moved some heavy elements' by next to nothing, and Bi's in Bi₂Se₃ by over half.", "The remaining notes are on the crystal's structure and ground state.", "With spin–orbit coupling a gap in r²SCAN is usually too narrow, so it needn't be nearer the real one than the gap without."], "values": {"sites": {"Bi": {"Vzz_1e21_V_per_m2": -16.3, "asymmetry": 0.46, "Vzz_axis": "at 55° to its shortest bond (to O)", "isotope": "209Bi", "quadrupole_coupling_size_MHz": 166, "highest_NQR_line_MHz": 27.2}, "Mo": {"Vzz_1e21_V_per_m2": 2.72, "asymmetry": 0.76, "isotope": "95Mo", "quadrupole_coupling_size_MHz": 1.45, "highest_NQR_line_MHz": 0.398}, "O1": {"Vzz_1e21_V_per_m2": 5.78, "asymmetry": 0.34, "isotope": "17O", "quadrupole_coupling_size_MHz": 3.58, "highest_NQR_line_MHz": 1.05}, "O2": {"Vzz_1e21_V_per_m2": 3.27, "asymmetry": 0.28, "isotope": "17O", "quadrupole_coupling_size_MHz": 2.03, "highest_NQR_line_MHz": 0.598}, "O3": {"Vzz_1e21_V_per_m2": 4.24, "asymmetry": 0.7, "isotope": "17O", "quadrupole_coupling_size_MHz": 2.63, "highest_NQR_line_MHz": 0.731}, "Cl": {"Vzz_1e21_V_per_m2": 9.64, "asymmetry": 0.69, "isotope": "35Cl", "quadrupole_coupling_size_MHz": 19.0, "highest_NQR_line_MHz": 10.2}}}, "structure": {"cell": {"a": 10.488, "b": 7.433, "c": 7.096, "beta": 107.79}, "sites": [["Bi", "4i", 0.2163, 0, 0.1395], ["Mo", "4i", 0.3632, 0, 0.7303], ["O", "4i", 0.3026, 0, 0.469], ["O", "4i", 0.4624, 0, 0.1952], ["O", "8j", 0.1988, 0.3104, 0.1722], ["Cl", "4i", 0.0049, 0, 0.7581]], "relaxed_in": "r²SCAN", "starting_structure": "a calculated one from the Alexandria database"}, "ground_state": {"method": "r²SCAN", "program": "dft", "energy_above_hull_meV_per_atom": 8, "magnetic_order": "none"}, "notes_on_the_results": {"notes": ["By Löwdin's projections, Bi's p orbital along the axis of Vzz holds 0.55 electrons, and the two across it 0.49 each on average. These counts move charge from anions to cations, so they compare only between sites with like neighbours, and to about 0.03 electron. In our tests an imbalance of under 0.2 electron followed the gradient poorly.", "The remaining notes are on the crystal's structure and ground state.", "Without spin–orbit coupling, a wide gap in r²SCAN of an oxide of Bi is typically within about 10% of the measured edge of absorption."]}, "run_times": {"this_property": ["r²SCAN single point with electric field gradients (14 atoms, 144 k-points, 800 eV cutoff): 60 s on 4 vCPUs (Intel Xeon).", "r²SCAN single point (14 atoms, 144 k-points): 44 s on 4 vCPUs (Intel Xeon).", "Together these used 6.9 vCPU-minutes."]}}